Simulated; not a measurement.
{"formula": "CoV2S6", "space_group": "C2/m", "property": "one free layer's structure and bands, and the energy to peel it off the crystal", "method": {"name": "r²SCAN+rVV10", "program": "dft", "known_error": "Layers with moments or a Hubbard U are all but untested against measurement, and in our tests of r²SCAN+rVV10 on others its exfoliation energies lay within the wide scatter of measurements for three crystals and 35% under the one measurement for a fourth, and of gapless layers only graphene has been compared, whose work function it put 0.3 eV too low."}, "notes": ["The layer's values leave out spin–orbit coupling.", "The free layer keeps the order of spins that it has within the crystal, though the crystal as a whole is antiferromagnetic, and no other was tried.", "r²SCAN can give a metal moments that the real one lacks, so the layer's may be false, and so may the bands that it has with them.", "The shortest contact between the crystal's layers is S–S.", "The layer was relaxed with about 14 Å of vacuum between its images, keeping its symmetry, and wasn't tested for distortions or unstable vibrations. Its cell is converged to about 0.3% by its stress, with any steps made between relaxations in fixed cells.", "The space group and the ground state are the bulk crystal's, as are the sizes of the errors in the later notes, though their warnings about the method hold for the layer too.", "The remaining notes are on the crystal's structure and ground state.", "Without a U, r²SCAN+rVV10 can turn an insulating sulfide or selenide with moments into a metal, as r²SCAN did GaV₄S₈ in our tests, though most such metals had no gap in HSE06 either.", "r²SCAN+rVV10 can give a metal moments that are too large, or that the real one lacks, and can choose the wrong order."], "caution": "The crystal's structure or ground state is in some doubt; see the notes after the results.", "values": {"exfoliation_energy_meV_per_Å2": 24.2, "exfoliation_energy_meV_per_atom": 72, "layer_band_gap_eV": 0.0, "layer_states_at_fermi_level_per_eV_per_atom": 0.13, "layer_work_function_eV": 6.0, "layer_magnetic_order": "ferrimagnetic", "layer_net_moment_μB_per_formula_unit": 0.67, "layer_thickness_between_outermost_nuclei_Å": 3.41, "layer_strain_when_freed_percent": {"least": -0.4, "greatest": 0.0}, "layer_spacing_in_the_crystal_Å": 5.8, "shortest_contact_between_layers_Å": 3.35}, "structure": {"free_layer": {"layer_group_in_its_standard_setting": "c2/m11", "cell": {"a": 3.083, "b": 8.733, "gamma": 100.17}, "columns": ["element", "x", "y", "height_Å", "moment_within_its_sphere_μB"], "atoms": [["Co", 0.0, 0.0, 0.0, 1.23], ["V", 0.3514, 0.7027, -0.38, -0.37], ["V", 0.6486, 0.2973, 0.38, -0.37], ["S", 0.9212, 0.8424, -1.706, 0.04], ["S", 0.1035, 0.2069, -1.263, 0.03], ["S", 0.758, 0.516, -1.212, 0.06], ["S", 0.242, 0.484, 1.212, 0.06], ["S", 0.8965, 0.7931, 1.263, 0.03], ["S", 0.0788, 0.1576, 1.706, 0.04]], "relaxed_in": "r²SCAN+rVV10"}, "bulk_crystal": {"cell": {"a": 11.784, "b": 3.083, "c": 9.565, "beta": 117.33}, "sites": [["Co", "2a", 0, 0, 0], ["V", "4i", 0.3231, 0, 0.7098], ["S", "4i", 0.0073, 0, 0.2326], ["S", "4i", 0.2077, 0, 0.1244], ["S", "4i", 0.3344, 0, 0.4588]], "relaxed_in": "r²SCAN+rVV10", "starting_structure": "a calculated one from the Alexandria database"}}, "ground_state": {"method": "r²SCAN+rVV10", "program": "dft", "energy_above_hull_meV_per_atom": 144, "magnetic_order": "antiferromagnetic", "kind_of_order_is_decided_in_this_method": false}, "notes_on_the_results": {"notes": ["The remaining notes are on the crystal's structure and ground state.", "The magnetic order is undecided, since the lowest states are too close to rank with confidence."]}, "run_times": {"this_property": ["r²SCAN+rVV10 single point, 12 runs (spin-polarised): from 16 s (9 atoms, 126 k-points, cell with vacuum) to 3.5 min (18 atoms, 756 k-points) on 16 vCPUs (AMD EPYC), summing to 28 min.", "r²SCAN+rVV10 relaxation in a fixed cell, 4 runs (9 atoms, 126 k-points, spin-polarised, cell with vacuum): from 22 s to 28 s (both of those: 4 steps) on 16 vCPUs (AMD EPYC), summing to 1.7 min.", "r²SCAN+rVV10 single point with band energies (9 atoms, 126 k-points, bands at 164 k-points, spin-polarised, cell with vacuum): 33 s on 16 vCPUs (AMD EPYC).", "Together these used 8.0 vCPU-hours."]}}